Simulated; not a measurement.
{"material": "amorphous As₁₃Se₅₈S₂₉", "nominal_atomic_percent": {"As": 13.0, "S": 29.0, "Se": 58.0}, "how_its_cells_were_made": "A learned potential (a NEP) cooled 6 melts of about 100 atoms (starting temperature 1200 K) at 0.7 K/ps, under 0.3 GPa, and another, PET-MAD, annealed them. VASP, in r²SCAN+rVV10 without spin, then relaxed each glass's atoms and volume at 0 K. The melts were cooled under a load, which was chosen to bring six trial glasses near their measured densities. So fast a quench leaves more disorder than a real glass has, and the composition may really crystallise or unmix.", "cells": 6, "density": {"method": "The volume that VASP's r²SCAN+rVV10 gave after the learned potential's quench.", "known_error": "It was about 4% under the measured density in 32 chalcogenide glasses and films.", "g_per_cm3": 3.61}, "thermal_conductivity": {"method": "Calculated by the harmonic theory of Allen and Feldman, in r²SCAN+rVV10 without spin, by our plane-wave PAW DFT code. That relaxed each cell's atoms again at its volume, to 0.003 eV/Å, and found its force constants by perturbation theory, at 300 eV and Γ. They were interpolated to 4×4×4 wavevectors, with the long-ranged forces of the Born charges. A mode's diffusivity sums its couplings to the others by the heat flux, and we gave that sum's delta function a Gaussian's standard deviation of 0.4 to 0.43 meV, which is four spacings of the lower half of the modes. The modes have Bose–Einstein statistics, and the structure is frozen at every temperature. Anharmonicity, the long free paths of sound waves, any electrons' heat and a film's interfaces are left out.", "known_error": "It usually reads low, and it failed its check on changes. For about 35 chalcogenide glasses and films at room temperature, it gave a median of about 0.75 of the measured value, and 0.6 to 1.15 for eight in ten. Most bulk selenides read about 0.7, as did Ge₂Sb₂Te₅, the best-measured film, while one laboratory's films and two Te-rich glasses mostly read high. It followed the changes among bulk Ge–Ga–Se glasses, but among like tellurides it did worse than assuming none. Other temperatures are unchecked, and many such glasses soften or crystallise below 600 K.", "numerical_tests": "In tests on about ten chalcogenide cells, another k-point moved the value at 300 K by up to 4%, and the recommended 500 eV by about 1% at most. Leaving out the Born charges' forces lowered it by 2 to 6%. VASP's force constants, with our own sum, gave 7% more in one cell. Twice the atoms moved GeSe₂'s by −1 ± 3%.", "cautions": ["Some of these results are doubtful; see the notes after them."], "at_300_k_w_per_m_k": 0.13, "its_standard_error_over_the_cells": 0.003, "by_cell_at_300_k_w_per_m_k": {"1": 0.122, "2": 0.136, "3": 0.136, "4": 0.129, "5": 0.136, "6": 0.124}, "thermal_diffusivity_at_300_k_mm2_per_s": 0.101, "by_temperature_w_per_m_k": {"100 K": 0.121, "150 K": 0.127, "200 K": 0.129, "250 K": 0.13, "300 K": 0.13, "400 K": 0.131, "500 K": 0.131, "600 K": 0.132}, "notes_on_the_results": {"cautions": ["In cells 2 and 4, some interpolated modes away from Γ are imaginary, and are left out."]}}, "minimum_thermal_conductivity": {"method": "Cahill and Pohl's formula, for comparison, with the speeds of sound from Voigt's averages of VASP's r²SCAN+rVV10 elastic constants. For those a learned potential proposed how the ions follow a strain.", "known_error": "It reads high. For about 35 chalcogenides, the value at 300 K was a median 1.3 times the measured one, and 1.1 to 2.1 for eight in ten. Such cells' Young's moduli average about 14% under the measured ones, so the speeds are probably a little low.", "longitudinal_and_transverse_speeds_km_per_s": [2.03, 1.06], "at_300_k_w_per_m_k": 0.24, "at_high_temperature_w_per_m_k": 0.24}, "thermodynamics": {"method": "Our harmonic sums over the same r²SCAN+rVV10 modes of our DFT code, at constant volume.", "known_error": "They weren't checked against measurements. They leave out anharmonicity, expansion, the glass transition and the configurational entropy.", "heat_capacity_j_per_g_k": {"100 K": 0.252, "150 K": 0.304, "200 K": 0.332, "250 K": 0.348, "300 K": 0.358, "400 K": 0.369, "500 K": 0.374, "600 K": 0.377}, "vibrational_entropy_at_300_k_j_per_k_and_mole_of_atoms": 40.8, "zero_point_energy_mev_per_atom": 30.0}, "vibrations": {"method": "Our sums over the same harmonic r²SCAN+rVV10 modes and Allen–Feldman diffusivities of our DFT code, with the cells pooled. A participation ratio is 1 where all atoms share a mode's energy equally.", "known_error": "They weren't checked against measurements. In four cells of various glasses, VASP's wavenumbers agreed within about 5 cm⁻¹ (root mean square). So small a cell describes the lowest band poorly, and overstates a localised mode's participation ratio.", "columns": ["per cent of the modes", "their mean diffusivity in mm²/s", "per cent of the conductivity at 300 K", "their mean participation ratio at Γ", "per cent of the infrared intensity at Γ, by the Born charges of every cell"], "by_wavenumber_per_cm": {"0 to 50": [19.6, 0.27, 56.3, 0.45, 2.0], "50 to 100": [22.2, 0.132, 30.9, 0.41, 6.6], "100 to 150": [14.4, 0.058, 8.7, 0.26, 7.4], "150 to 200": [7.8, 0.016, 1.2, 0.1, 7.1], "200 to 250": [11.0, 0.014, 1.4, 0.08, 28.9], "250 to 300": [8.3, 0.008, 0.6, 0.06, 13.2], "300 to 350": [7.3, 0.007, 0.4, 0.04, 20.6], "350 to 400": [7.4, 0.006, 0.4, 0.04, 12.5], "400 to 450": [0.8, 0.001, 0.0, 0.02, 0.5], "450 to 500": [1.1, 0.0, 0.0, 0.02, 1.1], "500 to 550": [0.2, 0.0, 0.0, 0.02, 0.1]}}, "dielectric_response": {"method": "Perturbation theory in r²SCAN+rVV10 by our DFT code, on one shifted k-point, with the ions' part from the harmonic modes at Γ. One soft mode can dominate that part in a cell, so these are medians over every cell.", "known_error": "These weren't checked against measurements, and defect levels in a quenched cell's gap can inflate them. In 99 chalcogenide cells the electronic constant was a median 6% above that of a method in VASP, and the static one 9%. In cell 1, the program warned that the k-points may be too few for this response.", "electronic_dielectric_constant": 6.54, "static_dielectric_constant": 8.68, "mean_born_charges_e": {"As": 1.67, "S": -0.5, "Se": -0.14}}, "run_times": ["r²SCAN+rVV10 relaxation, perturbation theory with a field and Allen–Feldman sums in our DFT code, 6 runs (96 to 104 atoms): 836 to 1,196 s each on 16 vCPUs (AMD EPYC)."]}